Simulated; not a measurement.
{"formula": "Cs4TlBr5", "space_group": "I4", "property": "band gap", "method": {"name": "HSE06, without phonons or spin–orbit coupling, but for the values that name the coupling", "program": "dft", "known_error": "In our tests on ten halides of Tl or Pb, HSE06 without spin–orbit coupling missed the measured gap by 0.3 eV on average, either way."}, "notes": ["HSE06's band edges were sought on its k-mesh, at points where the ground state's bands lie at or near their edges, and where its own levels pointed to a narrower gap. So a place that symmetry doesn't fix is usually taken from those bands, and is only rough.", "The change that spin–orbit coupling makes to the gap is from HSE06 made self-consistent with it.", "In our tests on five halides of Tl or Pb, HSE06's gap with the coupling was 0.4 to 1.0 eV narrower than the measured one.", "Coordinates of k are in the reciprocal axes of the conventional cell."], "values": {"band_gap_eV": 4.75, "gap_type": "indirect, but nearly direct", "valence_top_at": "zone-boundary point k = (0.5, 0.5, 0.5)", "conduction_bottom_at": "near k = (0.02, 0, 0.49)", "least_direct_gap_eV": 4.77, "least_direct_gap_at": "zone-boundary point k = (0.5, 0, 0.5)", "band_gap_with_spin_orbit_eV": 4.37, "gap_type_with_spin_orbit": "direct, or nearly so", "least_direct_gap_with_spin_orbit_eV": 4.37}, "structure": {"cell": {"a": 11.192, "c": 7.144}, "sites": [["Cs", "8c", 0.0954, 0.299, 0], ["Tl", "2a", 0, 0, 0.5017], ["Br", "2a", 0, 0, 0.0569], ["Br", "8c", 0.0954, 0.2854, 0.5001]], "relaxed_in": "r²SCAN+rVV10", "starting_structure": "a calculated one from the Alexandria database"}, "ground_state": {"method": "r²SCAN+rVV10", "program": "dft", "energy_above_hull_meV_per_atom": 48, "band_gap_eV": 4.21, "band_gap_with_spin_orbit_eV": 3.83, "magnetic_order": "none"}, "run_times": {"this_property": ["HSE06 single point with band energies, 2 runs (10 atoms, 3×3×3 k-mesh): 14 s (bands at 6 k-points) and 22 s (bands at 4 k-points) on 16 vCPUs.", "HSE06+SOC single point with band energies (10 atoms, 3×3×3 k-mesh, bands at 4 k-points): 4.1 min on 32 vCPUs (Intel Xeon).", "Together these used 2.3 vCPU-hours."]}}